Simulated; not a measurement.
{"formula": "Sc2MgGaN", "space_group": "P4/mmm", "property": "plasma frequency and Fermi velocity", "method": {"name": "r²SCAN", "program": "The DFT code and BoltzTraP2 26.3.1", "known_error": "In our tests on 28 metals, its plasma frequencies missed the measured ones by 13% in the median and were mostly too high, most of all in the magnets Fe and FeSn, at 1.7 and 2.6 times the measured."}, "notes": ["BoltzTraP2 interpolated the bands from 3927 irreducible k-points. The sums over the Fermi surface are at 300 K, without spin–orbit coupling. The plasma frequency is Drude's, unscreened. All electrons are taken to have one mean free path λ, which isn't calculated. Correlations that make electrons heavier are left out."], "values": {"plasma_frequency_eV": 1.26, "rms_fermi_velocity_1e5_m_per_s": 3.82, "resistivity_times_mean_free_path_1e-16_ohm_m2": 148}, "structure": {"cell": {"a": 4.384, "c": 4.198}, "sites": [["Sc", "2e", 0, 0.5, 0.5], ["Mg", "1a", 0, 0, 0], ["Ga", "1c", 0.5, 0.5, 0], ["N", "1b", 0, 0, 0.5]], "relaxed_in": "r²SCAN", "starting_structure": "a calculated one from the Alexandria database"}, "ground_state": {"method": "r²SCAN", "program": "dft", "energy_above_hull_meV_per_atom": 78, "magnetic_order": "none"}, "notes_on_the_results": {"notes": ["On their own k-mesh, these sums have 0.068 states per eV and atom at the Fermi level.", "The resistivity times λ is 142 × 10⁻¹⁶ Ω m² in the ab plane and 161 along c, with a harmonic mean of 148."]}, "run_times": {"this_property": ["r²SCAN single point with band energies, 6 runs (5 atoms, 588 k-points): from 8 s (bands at 100 k-points) to 11 s (bands at 320 k-points) on 4 vCPUs (AMD EPYC), summing to 59 s.", "r²SCAN single point with band energies, 3 runs (5 atoms, 588 k-points): from 6 s (bands at 576 k-points) to 20 s (bands at 3,927 k-points) on 16 vCPUs, summing to 40 s.", "BoltzTraP2, band interpolation and Boltzmann transport, 4 runs (5 atoms, 3 bands): from 3 s (100 irreducible k-points) to 15 s (1,496 irreducible k-points) on 4 vCPUs (Intel Xeon), summing to 25 s.", "BoltzTraP2, band interpolation and Boltzmann transport (5 atoms, 3 bands, 3,927 irreducible k-points): 2.2 min on 32 vCPUs (AMD EPYC).", "Together these used 87 vCPU-minutes."]}}